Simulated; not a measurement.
{"formula": "Sc6MoO12", "space_group": "R-3", "property": "quasiparticle band gap", "method": {"name": "G₀W₀ from r²SCAN, without phonons or spin–orbit coupling, but for the values that name the coupling", "program": "dft", "known_error": "In our tests on 47 oxides of early transition metals, G₀W₀ from r²SCAN was nearly always too wide: by 0.3 eV on average against ten band gaps, and by 1.2 against 37 edges of absorption. With Ti, V or Cr that is probably partly because our basis is incomplete."}, "notes": ["For the gap with spin–orbit coupling, each band edge is moved as the coupling moves it in r²SCAN.", "Excitons absorb light below this gap: by some tens of meV in a covalent semiconductor, by up to several tenths of an eV in an oxide, and by 1 to 4 eV where molecular ions or separate groups, such as NO₂⁻ or VO₄³⁻, hold them.", "The DFT code gives the quasiparticle levels, and our own scripts extrapolate them in plane waves and k-points and interpolate them onto a denser mesh of k-points.", "Coordinates of k are in the reciprocal axes of the conventional cell."], "values": {"band_gap_eV": 4.09, "gap_type": "indirect", "valence_top_at": "zone-boundary point k = (0, 1, 0.5)", "conduction_bottom_at": "near k = (0.05, 0.02, 1.02)", "least_direct_gap_eV": 4.17, "least_direct_gap_at": "zone-boundary point k = (0, 1, 0.5)", "numerical_error_eV": 0.06, "quasiparticle_weight_at_valence_top": 0.74, "quasiparticle_weight_at_conduction_bottom": 0.76, "gap_between_the_same_states_in_r²SCAN_eV": 2.86, "gap_between_the_same_states_with_bare_exchange_eV": 13.3, "band_gap_with_spin_orbit_eV": 4.08, "gap_type_with_spin_orbit": "indirect, but nearly direct", "least_direct_gap_with_spin_orbit_eV": 4.13}, "structure": {"cell": {"a": 9.228, "c": 8.729}, "sites": [["Sc", "18f", 0.0336, 0.2504, 0.6391], ["Mo", "3a", 0, 0, 0], ["O", "18f", 0.0251, 0.185, 0.8798], ["O", "18f", 0.0245, 0.217, 0.3946]], "relaxed_in": "r²SCAN", "starting_structure": "a calculated one from the Alexandria database"}, "ground_state": {"method": "r²SCAN", "program": "dft", "energy_above_hull_meV_per_atom": 9, "band_gap_eV": 2.81, "magnetic_order": "none"}, "notes_on_the_results": {"notes": ["In r²SCAN the valence-band top lies elsewhere, at Γ. G₀W₀ puts the band there 0.08 eV below its own top.", "On 32 k-points, with the screening and the empty bands cut off at 100 eV, G₀W₀'s gap is an unconverged 3.98 eV. Extrapolating the mesh, from 16 and 32 points, changes that by 0.00 eV. Extrapolating the basis, by runs with harder PAW files and cutoffs of up to 260 eV on a coarser mesh, and by a remainder that is fitted to higher cutoffs in small cells, changes it by +0.10 eV. An edge lies between the mesh's points, where the correction is interpolated. The numerical error is about ±0.06 eV, mostly from the basis.", "Spin–orbit coupling changes r²SCAN's gap by under 0.02 eV."]}, "run_times": {"this_property": ["G₀W₀@r²SCAN quasiparticle energies with their ground state, 4 runs (19 atoms): from 14 s (4 k-points, 563 bands, 100 eV screening cutoff) to 44 s (16 k-points, 563 bands, 100 eV screening cutoff) on 4 vCPUs (AMD EPYC), summing to 2.0 min.", "G₀W₀@r²SCAN quasiparticle energies with their ground state, 2 runs (19 atoms): 35 s (32 k-points, 563 bands, 100 eV screening cutoff) and 51 s (4 k-points, 2,119 bands, 260 eV screening cutoff) on 16 vCPUs (AMD EPYC).", "r²SCAN single point with band energies, 2 runs (19 atoms, 54 k-points): 8 s (bands at 1 k-point) and 10 s (bands at 6 k-points) on 4 vCPUs (AMD EPYC).", "r²SCAN+SOC single point with band energies (19 atoms, 54 k-points, with a search for the band edges over many further k-points): 16 s on 16 vCPUs (AMD EPYC).", "Together these used 36 vCPU-minutes."]}}